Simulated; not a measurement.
{"formula": "K4Pb9", "space_group": "P2_1/m", "property": "effective masses", "method": {"name": "r²SCAN without spin–orbit coupling or phonons, as the bare bands' conductivity masses, averaged over each edge's carriers at 300 K", "program": "The DFT code and BoltzTraP2 26.3.1", "known_error": "In our tests against HSE06 with spin–orbit coupling, r²SCAN's mean masses were 8% off for the electrons of 12 semiconductors and 13% off for the holes of nine, which were mostly too light."}, "notes": ["A carrier's mass is the harmonic mean over directions.", "The distance to the next band is the least at one k-point, among the states within 0.1 eV of the edge.", "Spin–orbit coupling on its heavy atoms can change the masses markedly.", "Coordinates of k are in the reciprocal axes of the conventional cell.", "The remaining notes are on the crystal's structure and ground state.", "Without spin–orbit coupling, the gap in r²SCAN of a compound of Pb, Bi or Po can be far wider than the real one, as it is in PbTe and Bi₂Te₃."], "caution": "The crystal's structure or ground state is in some doubt; see the notes after the results.", "values": {"electron_mass_mₑ": 0.86, "electron_masses_by_direction_mₑ": {"at 6° from the normal to the bc plane": 0.68, "along b": 0.83, "at 6° from c": 1.2}, "electron_density_of_states_mass_mₑ": 2.8, "effective_density_of_conduction_states_at_300_K_per_cm3": 1.2e+20, "conduction_bottom_at": "near k = (0.5, 0.42, −0.33)", "distance_to_the_next_conduction_band_eV": 0.0, "hole_mass_mₑ": 0.46, "hole_masses_by_direction_mₑ": {"along b": 0.25, "at 15° from the normal to the ab plane": 0.45, "at 15° from a": 4.0}, "hole_density_of_states_mass_mₑ": 0.7, "effective_density_of_valence_states_at_300_K_per_cm3": 1.5e+19, "valence_top_at": "zone-boundary point k = (0.5, 0, −0.5)", "distance_to_the_next_valence_band_eV": 0.24}, "structure": {"cell": {"a": 9.656, "b": 13.516, "c": 16.13, "beta": 102.88}, "sites": [["K", "2e", 0.1299, 0.25, 0.205], ["K", "2e", 0.2651, 0.25, 0.5672], ["K", "4f", 0.0516, -0.0023, 0.365], ["K", "4f", 0.3197, 0.5986, 0.9058], ["K", "4f", 0.3763, 0.5705, 0.2144], ["Pb", "2e", 0.4531, 0.25, 0.9262], ["Pb", "2e", 0.5169, 0.25, 0.2459], ["Pb", "2e", 0.8429, 0.25, 0.3136], ["Pb", "2e", 0.8704, 0.25, 0.5093], ["Pb", "2e", 0.944, 0.25, 0.7569], ["Pb", "2e", 0.9502, 0.25, 0.975], ["Pb", "4f", 0.0082, 0.0615, 0.8785], ["Pb", "4f", 0.2426, 0.1349, 0.7833], ["Pb", "4f", 0.258, 0.1338, 0.0259], ["Pb", "4f", 0.3034, 0.5668, 0.6212], ["Pb", "4f", 0.3873, 0.1312, 0.3788], ["Pb", "4f", 0.3878, 0.633, 0.4498]], "relaxed_in": "r²SCAN", "starting_structure": "a measured one from the Crystallography Open Database"}, "ground_state": {"method": "r²SCAN", "program": "dft", "energy_above_hull_meV_per_atom": 0, "magnetic_order": "none"}, "notes_on_the_results": {"notes": ["The conduction band comes within 0.02 eV of its bottom at the zone-boundary point k = (0.5, 0, −0.5) too.", "The remaining notes are on the crystal's structure and ground state.", "The ground state's band edges weren't searched for again with spin–orbit coupling, so its gap with that may be too wide."]}, "run_times": {"this_property": ["r²SCAN single point with band energies, 7 runs (52 atoms, 16 k-points): from 53 s (bands at 1 k-point) to 16 min (bands at 320 k-points) on 16 vCPUs, summing to 56 min.", "BoltzTraP2, band interpolation and Boltzmann transport (52 atoms, 12 bands, 612 irreducible k-points): 12 s on 4 vCPUs (AMD EPYC).", "Together these used 15 vCPU-hours."]}}